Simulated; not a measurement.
{"formula": "CaMnO2", "space_group": "R-3m", "property": "electronic permittivity and Born charges", "method": {"name": "HSE06 perturbation theory, with the ions held, on the structure from r²SCAN+U (U = 1.7 eV on Mn), in its magnetic order and averaged over that order's domains", "program": "dft", "known_error": "In our tests of HSE06 on 15 magnetic insulators, beside four in which it gave no value or didn't finish, the electronic permittivity was typically 6% from the measured one, and no crystal's mean error was much over 10%, except in two compounds of Eu, whose values were 20 and 51% too high."}, "notes": ["The indices and the reflectance, at normal incidence, hold well below the gap and above the vibrations, and the polarisability is by Clausius and Mossotti's relation. A single permittivity is a mean over directions, and the single index and the reflectance follow from the mean electronic permittivity. The principal indices are listed lowest first, and the birefringence is their spread.", "Tensors have x along a and y in the plane of a and b, and a Born tensor is that of the atom at its site's listed position, with a row for each direction of the field.", "The structure's stability wasn't tested in HSE06.", "The remaining notes are on the crystal's structure and ground state.", "In our tests on oxides of divalent Mn or Ni, the gap in r²SCAN with a U was mostly too narrow, by up to 1.8 eV.", "r²SCAN+U can choose the wrong magnetic order, or give one to a crystal that really has none."], "caution": "Some of these results are doubtful; see the notes after them.", "values": {"electronic_permittivity": 3.86, "refractive_index": 1.96, "principal_refractive_indices": [1.949, 1.971, 1.971], "birefringence": 0.022, "reflectance_below_the_gap": 0.106, "electronic_polarisability_Å3_per_formula_unit": 5.72, "electronic_permittivity_tensor": [[3.88, 0, 0], [0, 3.88, 0], [0, 0, 3.8]], "born_charges_e": [{"site": "Ca", "mean": 2.41, "tensor": [[2.31, 0, 0], [0, 2.31, 0], [0, 0, 2.62]]}, {"site": "Mn", "mean": 2.3, "tensor": [[2.45, 0, 0], [0, 2.45, 0], [0, 0, 2.01]]}, {"site": "O", "mean": -2.36, "tensor": [[-2.38, 0, 0], [0, -2.38, 0], [0, 0, -2.31]]}]}, "structure": {"cell": {"a": 3.277, "c": 15.836}, "sites": [["Ca", "3a", 0, 0, 0], ["Mn", "3b", 0, 0, 0.5], ["O", "6c", 0, 0, 0.2457]], "relaxed_in": "r²SCAN+U (U = 1.7 eV on Mn)", "starting_structure": "a calculated one from the Materials Project"}, "ground_state": {"method": "r²SCAN+U", "program": "dft", "energy_above_hull_meV_per_atom": 23, "magnetic_order": "antiferromagnetic"}, "notes_on_the_results": {"notes": ["Those differ slightly, which adds to the error of any difference between the runs, and can by itself fail a check.", "The field's k-mesh was a little too coarse. So HSE06's response is corrected by half of the change that PBEsol+U shows from that mesh to a converged one, since HSE06's electronic permittivity changed by about that share in our tests. Uncorrected, the mean electronic permittivity is 3.82.", "The remaining notes are on the crystal's structure and ground state.", "In its magnetic order, a distortion shifts atoms by up to 0.02 Å, which is averaged out in the structure that is given."]}, "run_times": {"this_property": ["HSE06 single point (16 atoms, 16 k-points, spin-polarised): 30 s on 16 vCPUs (Intel Xeon).", "HSE06 DFPT permittivity and Born charges with their ground state (16 atoms, 16 k-points, spin-polarised): 24 min on 16 vCPUs (Intel Xeon).", "PBEsol+U single point (16 atoms, 48 k-points, spin-polarised): 24 s on 4 vCPUs (Intel Xeon).", "PBEsol+U single point (16 atoms, 216 k-points, spin-polarised): 7 s on 16 vCPUs (AMD EPYC).", "PBEsol+U single point with band energies, 2 runs (16 atoms, 216 k-points, spin-polarised): 16 s (bands at 10 k-points) and 37 s (bands at 104 k-points) on 16 vCPUs (Intel Xeon).", "PBEsol+U DFPT permittivity and Born charges with their ground state (16 atoms, 16 k-points, spin-polarised): 53 s on 16 vCPUs (Intel Xeon).", "PBEsol+U DFPT permittivity and Born charges with their ground state (16 atoms, 80 k-points, further k-points of its own for the field's response, spin-polarised): 20 s on 16 vCPUs (AMD EPYC).", "Together these used 7.1 vCPU-hours."]}}